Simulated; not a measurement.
{"material": "amorphous Zn₀.₆Ho₀.₄O₁.₂ on monolayer MoSe₂", "family": "amorphous insulators on monolayer channels", "design": {"channel": "MoSe2", "host": "Zn", "guest": "Ho", "share": 0.4, "nitrogen": 0}, "what": "one periodic stack of amorphous Zn₀.₆Ho₀.₄O₁.₂ and monolayer MoSe₂, with two interfaces", "formula": "Ho26Mo12Zn39H8O82Se24", "method": "A stack is periodic, with one perfect trigonal prismatic sheet of 12 formula units between the two faces of a film of the insulator. The film was melted and quenched alone by the learned potential PET-MAD, with every mass set to 25 u, and four hydrogens on each face, which extra anions balance (two H₂O in an oxide). Restraints kept it within 21 Å, the anions apart, and each hydrogen on an anion near its face. That potential, with D3's dispersion, laid the sheet on the film and set the stack's height. Then r²SCAN+rVV10 relaxed its atoms for up to about eight steps at Γ, and r²SCAN at one other k-point lined up the sheet and the film's middle by the potentials at their atoms. The insulator's edges are medians over 6 cells of the glass alone, which PET-MAD quenched and r²SCAN relaxed. They are from PBE0 with 1/ε∞ of exact exchange, in one snapshot of PET-MAD's zero-point and 300 K vibrations. The sheet is cut from the 2H crystal, as r²SCAN+rVV10 relaxes that. Its edges are the free sheet's in HSE06, each moved as spin–orbit coupling moves r²SCAN's. The code is our DFT code, but for the crystal, the spin–orbit shifts and the glass's ε∞, which are VASP's.", "check_against_measurements": {"summary": "This method failed its check, against 20 barriers for holes by photoemission on MoS₂ and WS₂ of one or more layers. A change of insulator was 1.31 eV off (root mean square), where 0.5 was allowed and predicting no change gives 1.28. The values were 1.0 eV off, and the worst, one each of TiO₂ and ZnO, 2.5 eV. Three changes of channel on silica were 0.95 eV off, against 0.57. Six conduction edges by internal photoemission were from 0.4 eV too low to 1.4 eV too high. These figures are from before hydrogen was tethered to the anions in the melt. The channel's gap, which the barrier for electrons subtracts, is unchecked, as are the density, the permittivity and the bonds.", "properties": {}}, "known_limit": "Where our DFT code holds a lanthanide's 4f shell in the core, it uses pslibrary's PAW files with an added f projector. That projector was set by agreement with VASP, so a repeat in VASP isn't wholly independent.", "caveats": ["The barriers rest on the dipoles of the film's faces, which the potential and the assumed amount of hydrogen set, and the standard errors leave that out. The potential feels no long-range field, and nothing keeps a film unpolarised. So a stack's barriers are for the film's middle, between faces whose own can differ by 2 eV. An insulator that is grown on a sheet may meet it quite differently, and its screening of the sheet's gap isn't included.", "A stack has a gap if r²SCAN gives it over 0.3 eV at its one k-point. The others are averaged in, and the mean is unsound if they are the majority.", "The learned potential treated Ho as Y. DFT has Ho with its 4f shell in the core, so the edges leave out any 4f levels.", "By our own rule, a cell is partly crystallised if its cations' strongest Bragg peak is over half a perfect crystal's. Glassy ones have 0.15 to 0.4 of it, and some lie between.", "The hybrid's gaps of these glasses can miss those of real films by about 2 eV either way. Silica's is 9.9 eV against a measured 8.9 (Afanas'ev and Stesmans, 2000).", "The quick quench leaves defects in some films, such as molecules of water, or silicon with under four anions."], "this_stack": {"electron_barrier_ev": 1.56, "hole_barrier_ev": 0.789, "r2scan_gap_at_one_k_point_ev": 1.373}, "mean_of_all_stacks": {"electron_barrier_ev": 1.346, "hole_barrier_ev": 1.004, "percent_with_a_gap": 100.0}, "partly_crystallised": false, "strongest_bragg_peak_of_the_cations": 0.195, "closest_pair_across_without_hydrogen": {"atoms": "Se–O", "angstrom": 2.85}, "hydrogens_on_no_anion": 0, "oxygens_with_two_or_more_hydrogens": 0, "quench_ps": 15.0, "structure_from_learned_potential": {"lattice_angstrom": [[11.46, 0.0, 0.0], [-5.73, 9.924, 0.0], [0.0, 0.0, 26.605]], "sites_fractional": [["Mo", 0.1665, 0.6532, 0.0704], ["Se", 0.8367, 0.324, 0.0068], ["Se", 0.8324, 0.3187, 0.1314], ["Mo", 0.332, 0.986, 0.068], ["Se", 0.0006, 0.6546, 0.0084], ["Se", 0.0003, 0.6542, 0.1329], ["Mo", 0.1671, 0.1543, 0.0691], ["Se", 0.8332, 0.8191, 0.0084], ["Se", 0.8342, 0.823, 0.133], ["Mo", 0.334, 0.4889, 0.0698], ["Se", 0.0021, 0.1559, 0.0067], ["Se", 0.002, 0.1555, 0.1319], ["Mo", 0.5014, 0.821, 0.0694], ["Se", 0.1677, 0.4888, 0.0076], ["Se", 0.1673, 0.4872, 0.1325], ["Mo", 0.5012, 0.3215, 0.0686], ["Se", 0.164, 0.9855, 0.0069], ["Se", 0.1692, 0.989, 0.1316], ["Mo", 0.6668, 0.6552, 0.071], ["Se", 0.3341, 0.322, 0.0069], ["Se", 0.3348, 0.3209, 0.1304], ["Mo", 0.8372, 0.9887, 0.0689], ["Se", 0.5018, 0.6547, 0.0077], ["Se", 0.4991, 0.6556, 0.1327], ["Mo", 0.6695, 0.1547, 0.0675], ["Se", 0.3327, 0.8181, 0.0074], ["Se", 0.3342, 0.8223, 0.1311], ["Mo", 0.8349, 0.4881, 0.0702], ["Se", 0.5001, 0.1544, 0.0055], ["Se", 0.5003, 0.1509, 0.1281], ["Mo", 0.0, 0.8206, 0.0705], ["Se", 0.6695, 0.4905, 0.0079], ["Se", 0.6667, 0.4866, 0.1323], ["Mo", 0.0018, 0.3218, 0.0697], ["Se", 0.6687, 0.9866, 0.0062], ["Se", 0.6719, 0.9899, 0.129], ["O", 0.5431, 0.2427, 0.4746], ["Zn", 0.0317, 0.6224, 0.3847], ["O", 0.9358, 0.7299, 0.3916], ["Ho", 0.7618, 0.7947, 0.6839], ["O", 0.2021, 0.9324, 0.3956], ["Zn", 0.9958, 0.4913, 0.8078], ["Zn", 0.8397, 0.313, 0.6604], ["Ho", 0.6799, 0.3685, 0.4037], ["O", 0.0527, 0.0526, 0.3574], ["O", 0.8144, 0.0935, 0.4873], ["Ho", 0.0587, 0.1589, 0.2911], ["Zn", 0.9489, 0.6582, 0.6686], ["O", 0.7811, 0.5093, 0.4691], ["O", 0.5398, 0.5012, 0.282], ["Zn", 0.9089, 0.7919, 0.5593], ["O", 0.5636, 0.6143, 0.6737], ["O", 0.3569, 0.7278, 0.7786], ["Zn", 0.7124, 0.1059, 0.8118], ["Ho", 0.612, 0.5575, 0.5938], ["O", 0.4488, 0.9032, 0.4075], ["O", 0.9496, 0.9572, 0.4562], ["O", 0.9053, 0.4299, 0.3903], ["Ho", 0.1257, 0.9972, 0.7317], ["Ho", 0.7466, 0.4916, 0.2563], ["Zn", 0.8216, 0.2152, 0.5421], ["Ho", 0.7066, 0.9002, 0.5508], ["O", 0.5228, 0.3127, 0.7699], ["O", 0.6502, 0.1887, 0.6687], ["O", 0.1502, 0.7198, 0.326], ["Zn", 0.8407, 0.9075, 0.791], ["O", 0.8425, 0.0588, 0.82], ["Ho", 0.5743, 0.0449, 0.4728], ["O", 0.112, 0.7841, 0.7142], ["Zn", 0.971, 0.5882, 0.4902], ["Zn", 0.1721, 0.3717, 0.3838], ["O", 0.3086, 0.3346, 0.354], ["Ho", 0.3429, 0.2863, 0.8109], ["O", 0.2928, 0.1222, 0.8748], ["O", 0.2978, 0.0521, 0.2795], ["Zn", 0.4995, 0.0661, 0.3687], ["Zn", 0.1084, 0.587, 0.2696], ["O", 0.2647, 0.2943, 0.2523], ["O", 0.964, 0.7993, 0.9128], ["O", 0.3517, 0.9603, 0.4935], ["Zn", 0.4563, 0.0495, 0.2524], ["Zn", 0.064, 0.8805, 0.4451], ["O", 0.1803, 0.3839, 0.5353], ["O", 0.8166, 0.6448, 0.7209], ["O", 0.9206, 0.9898, 0.7179], ["O", 0.6712, 0.3973, 0.586], ["O", 0.9857, 0.8702, 0.7986], ["O", 0.249, 0.52, 0.6538], ["O", 0.6881, 0.8272, 0.2703], ["Ho", 0.7813, 0.7023, 0.4506], ["Zn", 0.5917, 0.204, 0.5996], ["O", 0.5835, 0.1547, 0.8295], ["Zn", 0.3575, 0.1339, 0.509], ["O", 0.2912, 0.6509, 0.2584], ["O", 0.9414, 0.9919, 0.5688], ["O", 0.3852, 0.451, 0.7526], ["Zn", 0.8519, 0.8513, 0.2471], ["O", 0.5241, 0.7041, 0.5828], ["O", 0.9249, 0.4706, 0.2597], ["O", 0.3552, 0.4642, 0.8502], ["Zn", 0.4111, 0.038, 0.8534], ["O", 0.2505, 0.1924, 0.456], ["O", 0.304, 0.5044, 0.4395], ["O", 0.8466, 0.3179, 0.8011], ["O", 0.9542, 0.4098, 0.5083], ["O", 0.3035, 0.8834, 0.8937], ["Zn", 0.2706, 0.8311, 0.4375], ["Ho", 0.8696, 0.0359, 0.4008], ["Zn", 0.4153, 0.6914, 0.6388], ["O", 0.3343, 0.0657, 0.6933], ["O", 0.2938, 0.9787, 0.7906], ["O", 0.405, 0.3697, 0.6248], ["O", 0.8361, 0.7103, 0.6235], ["Zn", 0.1215, 0.9959, 0.5943], ["O", 0.2163, 0.1471, 0.5494], ["O", 0.2548, 0.6629, 0.5522], ["O", 0.7373, 0.5334, 0.8188], ["O", 0.6668, 0.7618, 0.7659], ["Zn", 0.3154, 0.3414, 0.5603], ["O", 0.5445, 0.8263, 0.4862], ["Ho", 0.3348, 0.5054, 0.2912], ["O", 0.7269, 0.7229, 0.5285], ["Zn", 0.2432, 0.1191, 0.3907], ["O", 0.0332, 0.9759, 0.2562], ["O", 0.6067, 0.0026, 0.7448], ["Zn", 0.9028, 0.6742, 0.7874], ["O", 0.122, 0.4497, 0.7738], ["O", 0.065, 0.6754, 0.8183], ["Ho", 0.4143, 0.3927, 0.4363], ["Zn", 0.8794, 0.2921, 0.443], ["Ho", 0.0582, 0.8571, 0.3263], ["O", 0.7109, 0.8236, 0.3968], ["Zn", 0.6655, 0.9777, 0.2809], ["Zn", 0.6571, 0.3879, 0.5173], ["O", 0.7326, 0.946, 0.6369], ["O", 0.5551, 0.2604, 0.2362], ["O", 0.4736, 0.4669, 0.5177], ["Ho", 0.4032, 0.6248, 0.5148], ["Ho", 0.0586, 0.145, 0.5012], ["Zn", 0.6128, 0.9985, 0.6671], ["O", 0.4497, 0.6735, 0.3456], ["Ho", 0.8728, 0.3219, 0.3206], ["O", 0.6134, 0.529, 0.4001], ["O", 0.5573, 0.9841, 0.2169], ["O", 0.8471, 0.1159, 0.311], ["O", 0.1563, 0.1725, 0.7775], ["O", 0.4195, 0.8624, 0.6479], ["O", 0.1356, 0.6405, 0.4464], ["O", 0.9964, 0.764, 0.5034], ["Zn", 0.6972, 0.3534, 0.8165], ["O", 0.6308, 0.077, 0.5556], ["Zn", 0.3701, 0.4536, 0.6809], ["Ho", 0.9927, 0.2178, 0.7723], ["O", 0.7032, 0.1719, 0.4055], ["O", 0.1389, 0.1008, 0.6551], ["Zn", 0.5399, 0.8212, 0.7646], ["Ho", 0.5023, 0.1236, 0.7414], ["O", 0.8423, 0.6956, 0.2867], ["Ho", 0.9539, 0.1097, 0.6448], ["O", 0.4038, 0.1036, 0.5856], ["Ho", 0.6546, 0.6791, 0.3311], ["O", 0.69, 0.3608, 0.3197], ["Ho", 0.4426, 0.288, 0.3037], ["O", 0.926, 0.2631, 0.6004], ["Zn", 0.2618, 0.877, 0.6697], ["Ho", 0.3331, 0.883, 0.5687], ["Ho", 0.0978, 0.4778, 0.5877], ["O", 0.5016, 0.9709, 0.3102], ["Zn", 0.5234, 0.784, 0.4085], ["O", 0.4527, 0.2046, 0.3761], ["O", 0.1529, 0.8496, 0.6069], ["Zn", 0.3558, 0.7777, 0.3187], ["Zn", 0.3126, 0.5468, 0.7907], ["Zn", 0.1347, 0.4703, 0.4718], ["Zn", 0.2236, 0.7811, 0.7717], ["Ho", 0.1155, 0.8752, 0.8599], ["O", 0.9813, 0.5064, 0.6566], ["Zn", 0.1006, 0.4709, 0.7024], ["O", 0.1035, 0.3822, 0.3164], ["O", 0.9662, 0.2671, 0.6975], ["O", 0.0287, 0.2579, 0.4292], ["Zn", 0.3405, 0.1804, 0.6379], ["Ho", 0.6138, 0.5405, 0.756], ["H", 0.5232, 0.2544, 0.2021], ["H", 0.2761, 0.2893, 0.2165], ["H", 0.2304, 0.0408, 0.2546], ["H", 0.5006, 0.8876, 0.2133], ["H", 0.371, 0.5019, 0.8833], ["H", 0.3291, 0.8157, 0.895], ["H", 0.8692, 0.7377, 0.9158], ["H", 0.304, 0.147, 0.9099]]}, "structure_after_r2scan": {"lattice_angstrom": [[11.46, 0.0, 0.0], [-5.73, 9.924, 0.0], [0.0, 0.0, 26.605]], "sites_fractional": [["Mo", 0.2215, 0.6567, 0.0705], ["Se", 0.8898, 0.3252, 0.0072], ["Se", 0.8879, 0.3217, 0.1324], ["Mo", 0.3873, 0.9891, 0.0686], ["Se", 0.0552, 0.6574, 0.0077], ["Se", 0.0556, 0.6567, 0.1333], ["Mo", 0.221, 0.1558, 0.0696], ["Se", 0.8875, 0.823, 0.0082], ["Se", 0.8876, 0.8237, 0.1336], ["Mo", 0.3884, 0.4912, 0.0697], ["Se", 0.0548, 0.1563, 0.0072], ["Se", 0.0556, 0.1571, 0.1325], ["Mo", 0.5547, 0.8229, 0.0698], ["Se", 0.2216, 0.491, 0.0074], ["Se", 0.2216, 0.4899, 0.1328], ["Mo", 0.5552, 0.3229, 0.0692], ["Se", 0.2184, 0.9878, 0.0069], ["Se", 0.2225, 0.9902, 0.1323], ["Mo", 0.7213, 0.6577, 0.0708], ["Se", 0.3882, 0.3236, 0.0071], ["Se", 0.3878, 0.3234, 0.1311], ["Mo", 0.889, 0.9898, 0.0702], ["Se", 0.5558, 0.6571, 0.0075], ["Se", 0.5539, 0.6571, 0.133], ["Mo", 0.7222, 0.1568, 0.0688], ["Se", 0.3877, 0.8217, 0.0071], ["Se", 0.3885, 0.8247, 0.1325], ["Mo", 0.8899, 0.4906, 0.0705], ["Se", 0.5546, 0.1565, 0.0061], ["Se", 0.5544, 0.1547, 0.1303], ["Mo", 0.0537, 0.8224, 0.0705], ["Se", 0.7236, 0.492, 0.0079], ["Se", 0.7217, 0.4895, 0.1328], ["Mo", 0.0555, 0.3235, 0.0698], ["Se", 0.7222, 0.9888, 0.007], ["Se", 0.7232, 0.9904, 0.1312], ["O", 0.5293, 0.2359, 0.4731], ["Zn", 0.0143, 0.6173, 0.3854], ["O", 0.9179, 0.7259, 0.3924], ["Ho", 0.7457, 0.7865, 0.6825], ["O", 0.186, 0.9245, 0.3964], ["Zn", 0.9824, 0.4943, 0.8066], ["Zn", 0.8238, 0.3068, 0.6604], ["Ho", 0.6598, 0.3608, 0.4036], ["O", 0.0403, 0.0435, 0.3625], ["O", 0.7984, 0.0963, 0.4841], ["Ho", 0.0616, 0.1662, 0.3004], ["Zn", 0.937, 0.6566, 0.6684], ["O", 0.7608, 0.5033, 0.4676], ["O", 0.5243, 0.5044, 0.2841], ["Zn", 0.8897, 0.7894, 0.5579], ["O", 0.5672, 0.5873, 0.6753], ["O", 0.3473, 0.7288, 0.7848], ["Zn", 0.7006, 0.1065, 0.8088], ["Ho", 0.5986, 0.5499, 0.5947], ["O", 0.4357, 0.9011, 0.4065], ["O", 0.9368, 0.9568, 0.4588], ["O", 0.8857, 0.4248, 0.3902], ["Ho", 0.1108, 0.9958, 0.7305], ["Ho", 0.7338, 0.4929, 0.2596], ["Zn", 0.8028, 0.2077, 0.5426], ["Ho", 0.686, 0.8929, 0.5526], ["O", 0.5109, 0.3121, 0.7696], ["O", 0.634, 0.1846, 0.6688], ["O", 0.1334, 0.7161, 0.3266], ["Zn", 0.8302, 0.9084, 0.7875], ["O", 0.8318, 0.0602, 0.8169], ["Ho", 0.5586, 0.042, 0.4714], ["O", 0.1032, 0.7857, 0.713], ["Zn", 0.9503, 0.5806, 0.489], ["Zn", 0.1614, 0.3833, 0.3846], ["O", 0.2822, 0.3259, 0.3514], ["Ho", 0.3272, 0.2851, 0.808], ["O", 0.2769, 0.1194, 0.8722], ["O", 0.3119, 0.0678, 0.2738], ["Zn", 0.4805, 0.0599, 0.3666], ["Zn", 0.0908, 0.577, 0.2731], ["O", 0.2539, 0.2967, 0.2527], ["O", 0.9637, 0.7664, 0.9135], ["O", 0.3369, 0.9588, 0.4918], ["Zn", 0.4832, 0.082, 0.2513], ["Zn", 0.048, 0.8782, 0.4458], ["O", 0.17, 0.3902, 0.5343], ["O", 0.8131, 0.6507, 0.7217], ["O", 0.9068, 0.9781, 0.7158], ["O", 0.657, 0.3923, 0.5853], ["O", 0.9778, 0.8754, 0.8006], ["O", 0.2306, 0.5118, 0.6527], ["O", 0.6797, 0.8355, 0.2742], ["Ho", 0.763, 0.6957, 0.451], ["Zn", 0.5761, 0.1986, 0.5999], ["O", 0.5731, 0.1557, 0.8285], ["Zn", 0.3408, 0.1326, 0.5081], ["O", 0.273, 0.6444, 0.2575], ["O", 0.9206, 0.9916, 0.5681], ["O", 0.3801, 0.4586, 0.7546], ["Zn", 0.846, 0.8631, 0.2547], ["O", 0.51, 0.6954, 0.5858], ["O", 0.9061, 0.4657, 0.2618], ["O", 0.3001, 0.434, 0.8516], ["Zn", 0.3998, 0.0401, 0.8515], ["O", 0.2379, 0.1936, 0.4565], ["O", 0.2956, 0.5087, 0.4391], ["O", 0.8373, 0.3183, 0.8013], ["O", 0.9393, 0.4079, 0.5096], ["O", 0.299, 0.8844, 0.8933], ["Zn", 0.2565, 0.8251, 0.4369], ["Ho", 0.8555, 0.0326, 0.4034], ["Zn", 0.3672, 0.6878, 0.627], ["O", 0.3205, 0.0697, 0.6926], ["O", 0.2844, 0.9797, 0.7891], ["O", 0.3891, 0.37, 0.6233], ["O", 0.8224, 0.7069, 0.6223], ["Zn", 0.0997, 0.9923, 0.5937], ["O", 0.1965, 0.1445, 0.5489], ["O", 0.2517, 0.6656, 0.56], ["O", 0.7315, 0.534, 0.8187], ["O", 0.6542, 0.7579, 0.7635], ["Zn", 0.2991, 0.3384, 0.5598], ["O", 0.5242, 0.8213, 0.4877], ["Ho", 0.3224, 0.506, 0.2913], ["O", 0.7066, 0.7189, 0.5279], ["Zn", 0.2315, 0.1131, 0.3929], ["O", 0.0281, 0.9823, 0.2621], ["O", 0.5871, 0.9988, 0.7446], ["Zn", 0.8956, 0.6792, 0.7875], ["O", 0.1077, 0.4528, 0.7716], ["O", 0.0592, 0.6794, 0.8172], ["Ho", 0.398, 0.3926, 0.4362], ["Zn", 0.8616, 0.2864, 0.4435], ["Ho", 0.0409, 0.851, 0.329], ["O", 0.6963, 0.8207, 0.3989], ["Zn", 0.668, 0.9896, 0.2911], ["Zn", 0.6372, 0.3824, 0.5166], ["O", 0.7157, 0.9392, 0.6375], ["O", 0.5461, 0.2874, 0.2325], ["O", 0.4588, 0.4624, 0.516], ["Ho", 0.3906, 0.6204, 0.5167], ["Ho", 0.0427, 0.1443, 0.5017], ["Zn", 0.5958, 0.992, 0.6679], ["O", 0.436, 0.6722, 0.3451], ["Ho", 0.8563, 0.3163, 0.3218], ["O", 0.595, 0.5237, 0.3988], ["O", 0.6503, 0.0901, 0.2298], ["O", 0.85, 0.118, 0.3213], ["O", 0.1447, 0.1744, 0.7728], ["O", 0.4043, 0.8675, 0.6451], ["O", 0.1199, 0.6344, 0.4472], ["O", 0.9712, 0.7546, 0.5018], ["Zn", 0.6845, 0.3521, 0.8162], ["O", 0.6122, 0.0669, 0.5545], ["Zn", 0.3667, 0.4657, 0.6805], ["Ho", 0.985, 0.2246, 0.773], ["O", 0.684, 0.1686, 0.4035], ["O", 0.1214, 0.0974, 0.6544], ["Zn", 0.528, 0.8188, 0.7657], ["Ho", 0.4866, 0.123, 0.7405], ["O", 0.8276, 0.6976, 0.2895], ["Ho", 0.935, 0.1022, 0.6456], ["O", 0.39, 0.1068, 0.5833], ["Ho", 0.6396, 0.679, 0.3329], ["O", 0.6692, 0.3519, 0.3193], ["Ho", 0.4293, 0.2906, 0.304], ["O", 0.9117, 0.257, 0.6001], ["Zn", 0.2482, 0.8833, 0.6672], ["Ho", 0.3218, 0.8894, 0.5672], ["Ho", 0.0758, 0.4712, 0.5862], ["O", 0.4867, 0.9666, 0.3066], ["Zn", 0.5059, 0.7781, 0.4097], ["O", 0.4348, 0.2006, 0.3752], ["O", 0.141, 0.8523, 0.6042], ["Zn", 0.3421, 0.7762, 0.3152], ["Zn", 0.2959, 0.5442, 0.792], ["Zn", 0.1191, 0.4639, 0.4716], ["Zn", 0.2164, 0.7814, 0.7691], ["Ho", 0.1092, 0.872, 0.8581], ["O", 0.9649, 0.5012, 0.655], ["Zn", 0.0836, 0.4661, 0.7006], ["O", 0.0903, 0.3889, 0.3174], ["O", 0.9477, 0.2591, 0.6981], ["O", 0.019, 0.2628, 0.4303], ["Zn", 0.323, 0.1813, 0.6367], ["Ho", 0.6063, 0.5375, 0.7544], ["H", 0.4959, 0.2863, 0.2031], ["H", 0.2567, 0.2817, 0.2172], ["H", 0.2382, 0.0445, 0.2505], ["H", 0.6256, 0.0144, 0.2072], ["H", 0.2836, 0.4511, 0.8854], ["H", 0.3216, 0.8154, 0.8866], ["H", 0.8735, 0.697, 0.9051], ["H", 0.2872, 0.1481, 0.9068]]}, "definitions": "The barrier for holes is the channel's valence edge less the insulator's, and that for electrons is the insulator's conduction edge less the channel's. By our own rule, the glass's valence edge passes over one filled level for every 20 anions, which in oxides usually puts it 0.2 to 0.7 eV under the highest, and with nitrogen can put it further. Its conduction edge passes over up to as many empty levels that are spread over fewer than ten atoms.", "run_times": ["r²SCAN and HSE06 on the channel in our DFT code, 2 runs (3 to 12 atoms): 10 to 58 s each on 16 vCPUs (AMD EPYC).", "melt, quench and vibrations of the glass with PET-MAD, 6 runs (121 atoms): 2,553 to 4,402 s each on 4 vCPUs (AMD EPYC).", "r²SCAN relaxation of the glass in our DFT code, 6 runs (121 atoms): 184 to 1,174 s each on 16 vCPUs (AMD EPYC, Intel Xeon).", "levels of the glass in our DFT code, once with HSE06 and twice with dielectric-dependent PBE0, 6 runs (121 atoms): 358 to 782 s each on 16 vCPUs (AMD EPYC, Intel Xeon).", "melt and quench of the film with PET-MAD, 16 runs (155 atoms): 1,091 to 3,408 s each on 4 vCPUs (AMD EPYC, Intel Xeon).", "relaxation of the sheet on the film with PET-MAD and D3, 16 runs (191 atoms): 357 to 1,257 s each on 4 vCPUs (AMD EPYC).", "r²SCAN+rVV10 relaxation of the stack in our DFT code, 15 runs (191 atoms): 108 to 207 s each on 16 vCPUs (AMD EPYC, Intel Xeon).", "r²SCAN+rVV10 relaxation of the stack in our DFT code, with no result as it stopped with an error, 2 runs: 289 to 311 s each on 16 vCPUs (AMD EPYC)."]}